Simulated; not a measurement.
{"material": "amorphous Zr₀.₈Ge₀.₂O₂ on 4H-SiC", "family": "amorphous insulators on GaN and silicon carbide", "design": {"channel": "4H-SiC", "host": "Zr", "guest": "Ge", "share": 0.2, "nitrogen": 0}, "what": "one periodic stack of amorphous Zr₀.₈Ge₀.₂O₂ and 4H-SiC(0001), with two interfaces", "formula": "Zr24C120Ge6H24O72Si120", "method": "Quenched from the melt with the learned potential PET-MAD, and partly relaxed in r²SCAN with the channel's inner planes held. The barriers use this stack's line-up, HSE06 edges for the channel, and dielectric-dependent PBE0 edges for the vibrating glass. The channel is two mirrored halves, whose backs are capped with hydrogen and face each other across a gap.", "check_against_measurements": {"summary": "Barriers for holes were compared with 18 photoemission values from three groups, mostly of simple oxides on GaN. A change of insulator within one group's values was 0.63 eV off, against 1.03 eV for predicting no change, but among the metal oxides alone it was hardly better than predicting no change. Barriers for electrons failed the same check (1.6 eV off, no better than no change), and oxynitrides, the interface's own dipole and the other properties are unchecked.", "properties": {"barrier for holes": {"bar": "missed, with an error in a change of 0.63 eV, where 0.5 was allowed and predicting no change gives 1.03", "least_change_taken_as_resolved": "0.65 eV"}}, "failed": {"barrier for electrons": "an error in a change of 1.63 eV, against a bar of 0.50 and 1.60 for predicting no change"}}, "known_limit": "Against 12 measured cases on GaN and SiC, ten of this method's conduction edges were within about 0.8 eV, as often high as low. MgO's was about 3 eV too low, and that of an oxide of Al and Ti 1.5 eV too high. So a change in the barrier for electrons between insulators was no better than predicting none.", "caveats": ["By our own rule, a cell is partly crystallised if its cations' strongest Bragg peak is over half a perfect crystal's. Glassy ones have 0.15 to 0.4 of it, and some lie between.", "The hybrid's gaps of these glasses can miss those of real films by about 2 eV either way. Silica's is 9.9 eV against a measured 8.9 (Afanas'ev and Stesmans, 2000), and MgO's barriers on GaN are 2.3 eV for holes and 0.1 for electrons, against a measured 1.2 and 2.8 (Supardan and colleagues, 2019)."], "quench_ps": 13.8, "partly_crystallised": false, "strongest_bragg_peak_of_the_cations": 0.232, "barriers_ev": {"electrons": 0.563, "holes": 2.145}, "r2scan_gap_at_one_k_point_ev": 2.378, "largest_force_left_ev_angstrom": 0.548, "structure_from_learned_potential": {"lattice_angstrom": [[9.228, 5.328, 0.0], [-9.228, 5.328, 0.0], [0.0, 0.0, 43.574]], "sites_fractional": [["Si", 0.0012, 0.504, 0.6287], ["Si", 0.1685, 0.8378, 0.6282], ["Si", 0.0005, 0.005, 0.6295], ["Si", 0.1688, 0.3357, 0.6306], ["Si", 0.3348, 0.668, 0.6292], ["Si", 0.335, 0.1701, 0.6278], ["Si", 0.5008, 0.5034, 0.6285], ["Si", 0.6712, 0.8363, 0.6275], ["Si", 0.4997, 0.0019, 0.6294], ["Si", 0.663, 0.3393, 0.632], ["Si", 0.8399, 0.6715, 0.63], ["Si", 0.8341, 0.1687, 0.6301], ["C", 0.1683, 0.6697, 0.6143], ["C", 0.3345, 0.0026, 0.6142], ["C", 0.1671, 0.1698, 0.6148], ["C", 0.3334, 0.5016, 0.6149], ["C", 0.5012, 0.8351, 0.6148], ["C", 0.5012, 0.337, 0.6144], ["C", 0.6705, 0.6678, 0.6149], ["C", 0.8361, 0.0048, 0.6138], ["C", 0.6668, 0.1723, 0.6169], ["C", 0.8326, 0.501, 0.6157], ["C", 0.0021, 0.8386, 0.6148], ["C", 0.002, 0.3365, 0.6159], ["Si", 0.167, 0.6671, 0.5711], ["Si", 0.3334, 0.0001, 0.571], ["Si", 0.1663, 0.1673, 0.5714], ["Si", 0.333, 0.5, 0.5714], ["Si", 0.4999, 0.8336, 0.5713], ["Si", 0.5007, 0.334, 0.5712], ["Si", 0.6677, 0.6666, 0.5713], ["Si", 0.8341, 0.0011, 0.571], ["Si", 0.6667, 0.1682, 0.5722], ["Si", 0.8325, 0.4996, 0.5717], ["Si", 0.0, 0.8343, 0.5713], ["Si", 0.0004, 0.3337, 0.5718], ["C", 0.1667, 0.5, 0.5568], ["C", 0.3333, 0.8333, 0.5568], ["C", 0.1667, 1.0, 0.5568], ["C", 0.3333, 0.3333, 0.5568], ["C", 0.5, 0.6667, 0.5568], ["C", 0.5, 0.1667, 0.5568], ["C", 0.6667, 0.5, 0.5568], ["C", 0.8333, 0.8333, 0.5568], ["C", 0.6667, 1.0, 0.5568], ["C", 0.8333, 0.3333, 0.5568], ["C", 0.0, 0.6667, 0.5568], ["C", 0.0, 0.1667, 0.5568], ["Si", 0.1667, 0.5, 0.5133], ["Si", 0.3333, 0.8333, 0.5133], ["Si", 0.1667, 1.0, 0.5133], ["Si", 0.3333, 0.3333, 0.5133], ["Si", 0.5, 0.6667, 0.5133], ["Si", 0.5, 0.1667, 0.5133], ["Si", 0.6667, 0.5, 0.5133], ["Si", 0.8333, 0.8333, 0.5133], ["Si", 0.6667, 1.0, 0.5133], ["Si", 0.8333, 0.3333, 0.5133], ["Si", 0.0, 0.6667, 0.5133], ["Si", 0.0, 0.1667, 0.5133], ["C", 0.1667, 0.6667, 0.4989], ["C", 0.3333, 0.0, 0.4989], ["C", 0.1667, 0.1667, 0.4989], ["C", 0.3333, 0.5, 0.4989], ["C", 0.5, 0.8333, 0.4989], ["C", 0.5, 0.3333, 0.4989], ["C", 0.6667, 0.6667, 0.4989], ["C", 0.8333, 0.0, 0.4989], ["C", 0.6667, 0.1667, 0.4989], ["C", 0.8333, 0.5, 0.4989], ["C", 0.0, 0.8333, 0.4989], ["C", 0.0, 0.3333, 0.4989], ["Si", 0.1667, 0.6667, 0.4555], ["Si", 0.3333, 0.0, 0.4555], ["Si", 0.1667, 0.1667, 0.4555], ["Si", 0.3333, 0.5, 0.4555], ["Si", 0.5, 0.8333, 0.4555], ["Si", 0.5, 0.3333, 0.4555], ["Si", 0.6667, 0.6667, 0.4555], ["Si", 0.8333, 0.0, 0.4555], ["Si", 0.6667, 0.1667, 0.4555], ["Si", 0.8333, 0.5, 0.4555], ["Si", 0.0, 0.8333, 0.4555], ["Si", 0.0, 0.3333, 0.4555], ["C", 1.0, 0.5, 0.4412], ["C", 0.1667, 0.8333, 0.4412], ["C", 0.0, 0.0, 0.4412], ["C", 0.1667, 0.3333, 0.4412], ["C", 0.3333, 0.6667, 0.4412], ["C", 0.3333, 0.1667, 0.4412], ["C", 0.5, 0.5, 0.4412], ["C", 0.6667, 0.8333, 0.4412], ["C", 0.5, 1.0, 0.4412], ["C", 0.6667, 0.3333, 0.4412], ["C", 0.8333, 0.6667, 0.4412], ["C", 0.8333, 0.1667, 0.4412], ["Si", 1.0, 0.5, 0.3978], ["Si", 0.1667, 0.8333, 0.3978], ["Si", 0.0, 0.0, 0.3978], ["Si", 0.1667, 0.3333, 0.3978], ["Si", 0.3333, 0.6667, 0.3978], ["Si", 0.3333, 0.1667, 0.3978], ["Si", 0.5, 0.5, 0.3978], ["Si", 0.6667, 0.8333, 0.3978], ["Si", 0.5, 1.0, 0.3978], ["Si", 0.6667, 0.3333, 0.3978], ["Si", 0.8333, 0.6667, 0.3978], ["Si", 0.8333, 0.1667, 0.3978], ["C", 0.1667, 0.6667, 0.3833], ["C", 0.3333, 0.0, 0.3833], ["C", 0.1667, 0.1667, 0.3833], ["C", 0.3333, 0.5, 0.3833], ["C", 0.5, 0.8333, 0.3833], ["C", 0.5, 0.3333, 0.3833], ["C", 0.6667, 0.6667, 0.3833], ["C", 0.8333, 0.0, 0.3833], ["C", 0.6667, 0.1667, 0.3833], ["C", 0.8333, 0.5, 0.3833], ["C", 0.0, 0.8333, 0.3833], ["C", 0.0, 0.3333, 0.3833], ["H", 0.1667, 0.6667, 0.3587], ["H", 0.3333, 0.0, 0.3587], ["H", 0.1667, 0.1667, 0.3587], ["H", 0.3333, 0.5, 0.3587], ["H", 0.5, 0.8333, 0.3587], ["H", 0.5, 0.3333, 0.3587], ["H", 0.6667, 0.6667, 0.3587], ["H", 0.8333, 0.0, 0.3587], ["H", 0.6667, 0.1667, 0.3587], ["H", 0.8333, 0.5, 0.3587], ["H", 0.0, 0.8333, 0.3587], ["H", 0.0, 0.3333, 0.3587], ["Si", 0.9997, 0.5036, 0.0015], ["Si", 0.1684, 0.834, 0.9999], ["Si", 0.0004, 0.0038, 0.9982], ["Si", 0.1667, 0.3409, 0.0018], ["Si", 0.3393, 0.6693, 0.9995], ["Si", 0.3329, 0.1702, 0.0009], ["Si", 0.5026, 0.5072, 0.0011], ["Si", 0.6725, 0.8385, 0.0006], ["Si", 0.5006, 0.9995, 0.0003], ["Si", 0.6613, 0.3333, 0.9983], ["Si", 0.8322, 0.6677, 0.0013], ["Si", 0.8387, 0.1719, 0.9989], ["C", 0.1698, 0.669, 0.0143], ["C", 0.3334, 0.0018, 0.0143], ["C", 0.1656, 0.1697, 0.0139], ["C", 0.336, 0.5033, 0.0155], ["C", 0.504, 0.8357, 0.0146], ["C", 0.5001, 0.3372, 0.0144], ["C", 0.6689, 0.6708, 0.0153], ["C", 0.8365, 0.0053, 0.0143], ["C", 0.6686, 0.1697, 0.0127], ["C", 0.8297, 0.4993, 0.0142], ["C", 0.0015, 0.836, 0.0135], ["C", 0.9988, 0.3369, 0.0154], ["Si", 0.1676, 0.6672, 0.0577], ["Si", 0.3331, 0.9999, 0.0577], ["Si", 0.1661, 0.1668, 0.0575], ["Si", 0.3339, 0.5007, 0.0582], ["Si", 0.5007, 0.8336, 0.0577], ["Si", 0.5002, 0.334, 0.0578], ["Si", 0.6669, 0.6674, 0.0583], ["Si", 0.8339, 0.0012, 0.0576], ["Si", 0.6673, 0.1675, 0.057], ["Si", 0.832, 0.4992, 0.0578], ["Si", 0.0004, 0.8342, 0.0574], ["Si", 0.9994, 0.3336, 0.0582], ["C", 0.1667, 0.5, 0.0721], ["C", 0.3333, 0.8333, 0.0721], ["C", 0.1667, 1.0, 0.0721], ["C", 0.3333, 0.3333, 0.0721], ["C", 0.5, 0.6667, 0.0721], ["C", 0.5, 0.1667, 0.0721], ["C", 0.6667, 0.5, 0.0721], ["C", 0.8333, 0.8333, 0.0721], ["C", 0.6667, 1.0, 0.0721], ["C", 0.8333, 0.3333, 0.0721], ["C", 0.0, 0.6667, 0.0721], ["C", 0.0, 0.1667, 0.0721], ["Si", 0.1667, 0.5, 0.1156], ["Si", 0.3333, 0.8333, 0.1156], ["Si", 0.1667, 1.0, 0.1156], ["Si", 0.3333, 0.3333, 0.1156], ["Si", 0.5, 0.6667, 0.1156], ["Si", 0.5, 0.1667, 0.1156], ["Si", 0.6667, 0.5, 0.1156], ["Si", 0.8333, 0.8333, 0.1156], ["Si", 0.6667, 1.0, 0.1156], ["Si", 0.8333, 0.3333, 0.1156], ["Si", 0.0, 0.6667, 0.1156], ["Si", 0.0, 0.1667, 0.1156], ["C", 0.1667, 0.6667, 0.13], ["C", 0.3333, 0.0, 0.13], ["C", 0.1667, 0.1667, 0.13], ["C", 0.3333, 0.5, 0.13], ["C", 0.5, 0.8333, 0.13], ["C", 0.5, 0.3333, 0.13], ["C", 0.6667, 0.6667, 0.13], ["C", 0.8333, 0.0, 0.13], ["C", 0.6667, 0.1667, 0.13], ["C", 0.8333, 0.5, 0.13], ["C", 0.0, 0.8333, 0.13], ["C", 0.0, 0.3333, 0.13], ["Si", 0.1667, 0.6667, 0.1734], ["Si", 0.3333, 0.0, 0.1734], ["Si", 0.1667, 0.1667, 0.1734], ["Si", 0.3333, 0.5, 0.1734], ["Si", 0.5, 0.8333, 0.1734], ["Si", 0.5, 0.3333, 0.1734], ["Si", 0.6667, 0.6667, 0.1734], ["Si", 0.8333, 0.0, 0.1734], ["Si", 0.6667, 0.1667, 0.1734], ["Si", 0.8333, 0.5, 0.1734], ["Si", 0.0, 0.8333, 0.1734], ["Si", 0.0, 0.3333, 0.1734], ["C", 1.0, 0.5, 0.1877], ["C", 0.1667, 0.8333, 0.1877], ["C", 0.0, 0.0, 0.1877], ["C", 0.1667, 0.3333, 0.1877], ["C", 0.3333, 0.6667, 0.1877], ["C", 0.3333, 0.1667, 0.1877], ["C", 0.5, 0.5, 0.1877], ["C", 0.6667, 0.8333, 0.1877], ["C", 0.5, 1.0, 0.1877], ["C", 0.6667, 0.3333, 0.1877], ["C", 0.8333, 0.6667, 0.1877], ["C", 0.8333, 0.1667, 0.1877], ["Si", 1.0, 0.5, 0.2311], ["Si", 0.1667, 0.8333, 0.2311], ["Si", 0.0, 0.0, 0.2311], ["Si", 0.1667, 0.3333, 0.2311], ["Si", 0.3333, 0.6667, 0.2311], ["Si", 0.3333, 0.1667, 0.2311], ["Si", 0.5, 0.5, 0.2311], ["Si", 0.6667, 0.8333, 0.2311], ["Si", 0.5, 1.0, 0.2311], ["Si", 0.6667, 0.3333, 0.2311], ["Si", 0.8333, 0.6667, 0.2311], ["Si", 0.8333, 0.1667, 0.2311], ["C", 0.1667, 0.6667, 0.2456], ["C", 0.3333, 0.0, 0.2456], ["C", 0.1667, 0.1667, 0.2456], ["C", 0.3333, 0.5, 0.2456], ["C", 0.5, 0.8333, 0.2456], ["C", 0.5, 0.3333, 0.2456], ["C", 0.6667, 0.6667, 0.2456], ["C", 0.8333, 0.0, 0.2456], ["C", 0.6667, 0.1667, 0.2456], ["C", 0.8333, 0.5, 0.2456], ["C", 0.0, 0.8333, 0.2456], ["C", 0.0, 0.3333, 0.2456], ["H", 0.1667, 0.6667, 0.2702], ["H", 0.3333, 0.0, 0.2702], ["H", 0.1667, 0.1667, 0.2702], ["H", 0.3333, 0.5, 0.2702], ["H", 0.5, 0.8333, 0.2702], ["H", 0.5, 0.3333, 0.2702], ["H", 0.6667, 0.6667, 0.2702], ["H", 0.8333, 0.0, 0.2702], ["H", 0.6667, 0.1667, 0.2702], ["H", 0.8333, 0.5, 0.2702], ["H", 0.0, 0.8333, 0.2702], ["H", 0.0, 0.3333, 0.2702], ["O", 0.2405, 0.2986, 0.7814], ["Zr", 0.5029, 0.4242, 0.8665], ["Zr", 0.1895, 0.6486, 0.8738], ["O", 0.6393, 0.328, 0.9601], ["O", 0.621, 0.0628, 0.7927], ["O", 0.6898, 0.8415, 0.6641], ["Zr", 0.8476, 0.4188, 0.8588], ["O", 0.2743, 0.3091, 0.8525], ["O", 0.9924, 0.0054, 0.9608], ["Zr", 0.329, 0.4925, 0.9333], ["O", 0.4911, 0.2781, 0.8344], ["O", 0.0097, 0.5194, 0.6669], ["O", 0.6481, 0.3542, 0.6707], ["O", 0.8613, 0.731, 0.9076], ["Zr", 0.9525, 0.678, 0.8055], ["O", 0.1633, 0.366, 0.9652], ["O", 0.806, 0.4663, 0.8153], ["O", 0.5283, 0.7148, 0.7734], ["Zr", 0.2486, 0.9494, 0.7623], ["O", 0.0544, 0.1717, 0.7262], ["Zr", 0.3861, 0.8373, 0.6974], ["O", 0.6701, 0.9084, 0.8368], ["Zr", 0.0686, 0.2397, 0.8678], ["O", 0.307, 0.5285, 0.7311], ["O", 0.5109, 0.5263, 0.9632], ["O", 0.8791, 0.7875, 0.8316], ["O", 0.407, 0.8266, 0.8956], ["O", 0.4979, 0.6105, 0.9031], ["Ge", 0.8031, 0.6961, 0.7327], ["Zr", 0.4156, 0.4601, 0.7566], ["O", 0.1895, 0.991, 0.7226], ["O", 0.5518, 0.4992, 0.7913], ["O", 0.0034, 0.0173, 0.668], ["O", 0.4443, 0.1088, 0.9127], ["O", 0.9404, 0.6619, 0.7234], ["O", 0.7058, 0.8679, 0.9056], ["O", 0.7575, 0.0989, 0.7323], ["O", 0.3546, 0.6665, 0.9626], ["O", 0.497, 0.5051, 0.6661], ["O", 0.7107, 0.3233, 0.7587], ["Zr", 0.0168, 0.1259, 0.7701], ["Zr", 0.0033, 0.3714, 0.9295], ["O", 0.5718, 0.8528, 0.7124], ["Zr", 0.349, 0.9095, 0.9286], ["O", 0.3338, 0.1732, 0.9634], ["Zr", 0.0148, 0.8666, 0.8691], ["Zr", 0.1865, 0.1395, 0.6968], ["O", 0.7481, 0.2171, 0.8373], ["O", 0.9769, 0.3955, 0.7246], ["O", 0.6866, 0.4355, 0.8776], ["Zr", 0.9838, 0.6681, 0.9326], ["O", 0.8246, 0.6608, 0.9633], ["Zr", 0.6789, 0.6911, 0.9316], ["Ge", 0.4785, 0.2517, 0.9368], ["O", 0.4844, 0.9913, 0.6667], ["Zr", 0.6228, 0.2564, 0.8006], ["O", 0.8855, 0.1986, 0.9011], ["Zr", 0.5938, 0.9153, 0.7568], ["Ge", 0.8395, 0.2772, 0.7478], ["O", 0.6277, 0.5468, 0.7236], ["Zr", 0.5393, 0.7777, 0.8694], ["O", 0.1673, 0.8341, 0.6664], ["Ge", 0.544, 0.4129, 0.6923], ["O", 0.175, 0.6844, 0.7099], ["O", 0.14, 0.7648, 0.7855], ["O", 0.9617, 0.1346, 0.8291], ["O", 0.1711, 0.3359, 0.6688], ["O", 0.4443, 0.3651, 0.9139], ["O", 0.8163, 0.6972, 0.7739], ["O", 0.1151, 0.0181, 0.7861], ["Zr", 0.7982, 0.9908, 0.6949], ["O", 0.3958, 0.3138, 0.7185], ["O", 0.9241, 0.4909, 0.9068], ["O", 0.3374, 0.1759, 0.665], ["O", 0.0524, 0.4256, 0.8624], ["O", 0.8347, 0.1581, 0.6672], ["O", 0.6952, 0.8415, 0.9629], ["O", 0.3296, 0.6622, 0.6671], ["O", 0.9892, 0.5083, 0.9639], ["Zr", 0.8732, 0.0312, 0.927], ["O", 0.4891, 0.9859, 0.9634], ["O", 0.8614, 0.1825, 0.9608], ["O", 0.1657, 0.8216, 0.9616], ["O", 0.16, 0.3256, 0.9106], ["O", 0.0026, 0.0326, 0.891], ["O", 0.8394, 0.8705, 0.7262], ["O", 0.4025, 0.1295, 0.7858], ["O", 0.1426, 0.8076, 0.9012], ["O", 0.5831, 0.6254, 0.8474], ["Ge", 0.0225, 0.6796, 0.687], ["O", 0.0179, 0.6562, 0.851], ["O", 0.1838, 0.0065, 0.8465], ["Zr", 0.2791, 0.1754, 0.8166], ["Zr", 0.1566, 0.4814, 0.7006], ["O", 0.4084, 0.9174, 0.7437], ["O", 0.3458, 0.6725, 0.8478], ["O", 0.8655, 0.6756, 0.6674], ["Ge", 0.7787, 0.08, 0.8157], ["Zr", 0.6706, 0.7169, 0.8046], ["O", 0.7938, 0.9585, 0.7847], ["O", 0.9152, 0.2473, 0.782], ["O", 0.1937, 0.5717, 0.9166]]}, "structure_after_r2scan": {"lattice_angstrom": [[9.228, 5.328, 0.0], [-9.228, 5.328, 0.0], [0.0, 0.0, 43.574]], "sites_fractional": [["Si", 1.0, 0.5012, 0.6284], ["Si", 0.1671, 0.8348, 0.6274], ["Si", 0.0017, 0.0018, 0.6289], ["Si", 0.1672, 0.3343, 0.6303], ["Si", 0.3347, 0.6677, 0.6296], ["Si", 0.3343, 0.1685, 0.6267], ["Si", 0.4997, 0.5006, 0.6285], ["Si", 0.6726, 0.8336, 0.6278], ["Si", 0.4982, 0.0005, 0.6293], ["Si", 0.6621, 0.3353, 0.631], ["Si", 0.8379, 0.6676, 0.6296], ["Si", 0.8326, 0.1645, 0.6298], ["C", 0.1678, 0.6676, 0.6142], ["C", 0.3332, 0.0005, 0.6138], ["C", 0.1666, 0.1686, 0.6145], ["C", 0.3333, 0.501, 0.6151], ["C", 0.5023, 0.8343, 0.6154], ["C", 0.5006, 0.3352, 0.6139], ["C", 0.6688, 0.6645, 0.6147], ["C", 0.8363, 0.0023, 0.6136], ["C", 0.6662, 0.1693, 0.6165], ["C", 0.8317, 0.4982, 0.6152], ["C", 0.0006, 0.8351, 0.6143], ["C", 0.9998, 0.3336, 0.6157], ["Si", 0.167, 0.6667, 0.5711], ["Si", 0.3331, 0.9997, 0.5708], ["Si", 0.1661, 0.1671, 0.5712], ["Si", 0.3331, 0.5001, 0.5715], ["Si", 0.5002, 0.8333, 0.5716], ["Si", 0.5007, 0.334, 0.571], ["Si", 0.6673, 0.6659, 0.5713], ["Si", 0.8342, 0.0007, 0.571], ["Si", 0.6666, 0.1675, 0.572], ["Si", 0.8324, 0.4991, 0.5716], ["Si", 0.9997, 0.8337, 0.5711], ["Si", 0.9999, 0.3332, 0.5717], ["C", 0.1667, 0.5, 0.5568], ["C", 0.3333, 0.8333, 0.5568], ["C", 0.1667, 1.0, 0.5568], ["C", 0.3333, 0.3333, 0.5568], ["C", 0.5, 0.6667, 0.5568], ["C", 0.5, 0.1667, 0.5568], ["C", 0.6667, 0.5, 0.5568], ["C", 0.8333, 0.8333, 0.5568], ["C", 0.6667, 1.0, 0.5568], ["C", 0.8333, 0.3333, 0.5568], ["C", 0.0, 0.6667, 0.5568], ["C", 0.0, 0.1667, 0.5568], ["Si", 0.1667, 0.5, 0.5133], ["Si", 0.3333, 0.8333, 0.5133], ["Si", 0.1667, 1.0, 0.5133], ["Si", 0.3333, 0.3333, 0.5133], ["Si", 0.5, 0.6667, 0.5133], ["Si", 0.5, 0.1667, 0.5133], ["Si", 0.6667, 0.5, 0.5133], ["Si", 0.8333, 0.8333, 0.5133], ["Si", 0.6667, 1.0, 0.5133], ["Si", 0.8333, 0.3333, 0.5133], ["Si", 0.0, 0.6667, 0.5133], ["Si", 0.0, 0.1667, 0.5133], ["C", 0.1667, 0.6667, 0.4989], ["C", 0.3333, 0.0, 0.4989], ["C", 0.1667, 0.1667, 0.4989], ["C", 0.3333, 0.5, 0.4989], ["C", 0.5, 0.8333, 0.4989], ["C", 0.5, 0.3333, 0.4989], ["C", 0.6667, 0.6667, 0.4989], ["C", 0.8333, 0.0, 0.4989], ["C", 0.6667, 0.1667, 0.4989], ["C", 0.8333, 0.5, 0.4989], ["C", 0.0, 0.8333, 0.4989], ["C", 0.0, 0.3333, 0.4989], ["Si", 0.1667, 0.6667, 0.4555], ["Si", 0.3333, 0.0, 0.4555], ["Si", 0.1667, 0.1667, 0.4555], ["Si", 0.3333, 0.5, 0.4555], ["Si", 0.5, 0.8333, 0.4555], ["Si", 0.5, 0.3333, 0.4555], ["Si", 0.6667, 0.6667, 0.4555], ["Si", 0.8333, 0.0, 0.4555], ["Si", 0.6667, 0.1667, 0.4555], ["Si", 0.8333, 0.5, 0.4555], ["Si", 0.0, 0.8333, 0.4555], ["Si", 0.0, 0.3333, 0.4555], ["C", 1.0, 0.5, 0.4412], ["C", 0.1667, 0.8333, 0.4412], ["C", 0.0, 0.0, 0.4412], ["C", 0.1667, 0.3333, 0.4412], ["C", 0.3333, 0.6667, 0.4412], ["C", 0.3333, 0.1667, 0.4412], ["C", 0.5, 0.5, 0.4412], ["C", 0.6667, 0.8333, 0.4412], ["C", 0.5, 1.0, 0.4412], ["C", 0.6667, 0.3333, 0.4412], ["C", 0.8333, 0.6667, 0.4412], ["C", 0.8333, 0.1667, 0.4412], ["Si", 1.0, 0.5, 0.3978], ["Si", 0.1667, 0.8333, 0.3978], ["Si", 0.0, 0.0, 0.3978], ["Si", 0.1667, 0.3333, 0.3978], ["Si", 0.3333, 0.6667, 0.3978], ["Si", 0.3333, 0.1667, 0.3978], ["Si", 0.5, 0.5, 0.3978], ["Si", 0.6667, 0.8333, 0.3978], ["Si", 0.5, 1.0, 0.3978], ["Si", 0.6667, 0.3333, 0.3978], ["Si", 0.8333, 0.6667, 0.3978], ["Si", 0.8333, 0.1667, 0.3978], ["C", 0.1667, 0.6667, 0.3833], ["C", 0.3333, 0.0, 0.3833], ["C", 0.1667, 0.1667, 0.3833], ["C", 0.3333, 0.5, 0.3833], ["C", 0.5, 0.8333, 0.3833], ["C", 0.5, 0.3333, 0.3833], ["C", 0.6667, 0.6667, 0.3833], ["C", 0.8333, 0.0, 0.3833], ["C", 0.6667, 0.1667, 0.3833], ["C", 0.8333, 0.5, 0.3833], ["C", 0.0, 0.8333, 0.3833], ["C", 0.0, 0.3333, 0.3833], ["H", 0.1667, 0.6667, 0.3587], ["H", 0.3333, 0.0, 0.3587], ["H", 0.1667, 0.1667, 0.3587], ["H", 0.3333, 0.5, 0.3587], ["H", 0.5, 0.8333, 0.3587], ["H", 0.5, 0.3333, 0.3587], ["H", 0.6667, 0.6667, 0.3587], ["H", 0.8333, 0.0, 0.3587], ["H", 0.6667, 0.1667, 0.3587], ["H", 0.8333, 0.5, 0.3587], ["H", 0.0, 0.8333, 0.3587], ["H", 0.0, 0.3333, 0.3587], ["Si", 0.998, 0.4976, 0.0011], ["Si", 0.1635, 0.8289, 0.9997], ["Si", 0.9982, 0.999, 0.9982], ["Si", 0.1656, 0.3369, 0.0019], ["Si", 0.3359, 0.6701, 0.9989], ["Si", 0.3306, 0.1671, 0.0005], ["Si", 0.4989, 0.501, 0.001], ["Si", 0.67, 0.8337, 0.0002], ["Si", 0.4993, 0.997, 0.0004], ["Si", 0.6587, 0.3266, 0.9981], ["Si", 0.8295, 0.6623, 0.0014], ["Si", 0.8368, 0.1659, 0.9989], ["C", 0.1663, 0.665, 0.0143], ["C", 0.3306, 0.9986, 0.0139], ["C", 0.1639, 0.1663, 0.0138], ["C", 0.3342, 0.5022, 0.0147], ["C", 0.5024, 0.8328, 0.0145], ["C", 0.4984, 0.333, 0.0143], ["C", 0.6658, 0.6658, 0.015], ["C", 0.8343, 0.0003, 0.0141], ["C", 0.6678, 0.1658, 0.013], ["C", 0.8285, 0.4946, 0.0139], ["C", 0.9983, 0.832, 0.0135], ["C", 0.9976, 0.3324, 0.0152], ["Si", 0.1671, 0.6663, 0.0576], ["Si", 0.3324, 0.9993, 0.0575], ["Si", 0.1656, 0.1661, 0.0575], ["Si", 0.3337, 0.5008, 0.0578], ["Si", 0.5005, 0.8328, 0.0576], ["Si", 0.5, 0.3334, 0.0577], ["Si", 0.6664, 0.6667, 0.0581], ["Si", 0.8335, 0.0003, 0.0575], ["Si", 0.6674, 0.1668, 0.0571], ["Si", 0.8316, 0.4982, 0.0576], ["Si", 0.9999, 0.8335, 0.0574], ["Si", 0.9989, 0.3329, 0.0581], ["C", 0.1667, 0.5, 0.0721], ["C", 0.3333, 0.8333, 0.0721], ["C", 0.1667, 1.0, 0.0721], ["C", 0.3333, 0.3333, 0.0721], ["C", 0.5, 0.6667, 0.0721], ["C", 0.5, 0.1667, 0.0721], ["C", 0.6667, 0.5, 0.0721], ["C", 0.8333, 0.8333, 0.0721], ["C", 0.6667, 1.0, 0.0721], ["C", 0.8333, 0.3333, 0.0721], ["C", 0.0, 0.6667, 0.0721], ["C", 0.0, 0.1667, 0.0721], ["Si", 0.1667, 0.5, 0.1156], ["Si", 0.3333, 0.8333, 0.1156], ["Si", 0.1667, 1.0, 0.1156], ["Si", 0.3333, 0.3333, 0.1156], ["Si", 0.5, 0.6667, 0.1156], ["Si", 0.5, 0.1667, 0.1156], ["Si", 0.6667, 0.5, 0.1156], ["Si", 0.8333, 0.8333, 0.1156], ["Si", 0.6667, 1.0, 0.1156], ["Si", 0.8333, 0.3333, 0.1156], ["Si", 0.0, 0.6667, 0.1156], ["Si", 0.0, 0.1667, 0.1156], ["C", 0.1667, 0.6667, 0.13], ["C", 0.3333, 0.0, 0.13], ["C", 0.1667, 0.1667, 0.13], ["C", 0.3333, 0.5, 0.13], ["C", 0.5, 0.8333, 0.13], ["C", 0.5, 0.3333, 0.13], ["C", 0.6667, 0.6667, 0.13], ["C", 0.8333, 0.0, 0.13], ["C", 0.6667, 0.1667, 0.13], ["C", 0.8333, 0.5, 0.13], ["C", 0.0, 0.8333, 0.13], ["C", 0.0, 0.3333, 0.13], ["Si", 0.1667, 0.6667, 0.1734], ["Si", 0.3333, 0.0, 0.1734], ["Si", 0.1667, 0.1667, 0.1734], ["Si", 0.3333, 0.5, 0.1734], ["Si", 0.5, 0.8333, 0.1734], ["Si", 0.5, 0.3333, 0.1734], ["Si", 0.6667, 0.6667, 0.1734], ["Si", 0.8333, 0.0, 0.1734], ["Si", 0.6667, 0.1667, 0.1734], ["Si", 0.8333, 0.5, 0.1734], ["Si", 0.0, 0.8333, 0.1734], ["Si", 0.0, 0.3333, 0.1734], ["C", 1.0, 0.5, 0.1877], ["C", 0.1667, 0.8333, 0.1877], ["C", 0.0, 0.0, 0.1877], ["C", 0.1667, 0.3333, 0.1877], ["C", 0.3333, 0.6667, 0.1877], ["C", 0.3333, 0.1667, 0.1877], ["C", 0.5, 0.5, 0.1877], ["C", 0.6667, 0.8333, 0.1877], ["C", 0.5, 1.0, 0.1877], ["C", 0.6667, 0.3333, 0.1877], ["C", 0.8333, 0.6667, 0.1877], ["C", 0.8333, 0.1667, 0.1877], ["Si", 1.0, 0.5, 0.2311], ["Si", 0.1667, 0.8333, 0.2311], ["Si", 0.0, 0.0, 0.2311], ["Si", 0.1667, 0.3333, 0.2311], ["Si", 0.3333, 0.6667, 0.2311], ["Si", 0.3333, 0.1667, 0.2311], ["Si", 0.5, 0.5, 0.2311], ["Si", 0.6667, 0.8333, 0.2311], ["Si", 0.5, 1.0, 0.2311], ["Si", 0.6667, 0.3333, 0.2311], ["Si", 0.8333, 0.6667, 0.2311], ["Si", 0.8333, 0.1667, 0.2311], ["C", 0.1667, 0.6667, 0.2456], ["C", 0.3333, 0.0, 0.2456], ["C", 0.1667, 0.1667, 0.2456], ["C", 0.3333, 0.5, 0.2456], ["C", 0.5, 0.8333, 0.2456], ["C", 0.5, 0.3333, 0.2456], ["C", 0.6667, 0.6667, 0.2456], ["C", 0.8333, 0.0, 0.2456], ["C", 0.6667, 0.1667, 0.2456], ["C", 0.8333, 0.5, 0.2456], ["C", 0.0, 0.8333, 0.2456], ["C", 0.0, 0.3333, 0.2456], ["H", 0.1667, 0.6667, 0.2702], ["H", 0.3333, 0.0, 0.2702], ["H", 0.1667, 0.1667, 0.2702], ["H", 0.3333, 0.5, 0.2702], ["H", 0.5, 0.8333, 0.2702], ["H", 0.5, 0.3333, 0.2702], ["H", 0.6667, 0.6667, 0.2702], ["H", 0.8333, 0.0, 0.2702], ["H", 0.6667, 0.1667, 0.2702], ["H", 0.8333, 0.5, 0.2702], ["H", 0.0, 0.8333, 0.2702], ["H", 0.0, 0.3333, 0.2702], ["O", 0.2387, 0.2576, 0.7809], ["Zr", 0.5036, 0.3779, 0.8652], ["Zr", 0.1836, 0.611, 0.8746], ["O", 0.6355, 0.3093, 0.9598], ["O", 0.6281, 0.0217, 0.7907], ["O", 0.7038, 0.8352, 0.6639], ["Zr", 0.8464, 0.3718, 0.8595], ["O", 0.2715, 0.265, 0.8524], ["O", 0.9897, 0.9948, 0.9607], ["Zr", 0.322, 0.4235, 0.9311], ["O", 0.4865, 0.2314, 0.8334], ["O", 0.008, 0.5157, 0.6666], ["O", 0.6449, 0.3437, 0.6696], ["O", 0.8456, 0.6937, 0.9068], ["Zr", 0.9414, 0.6287, 0.8058], ["O", 0.1644, 0.3581, 0.9649], ["O", 0.799, 0.4181, 0.8164], ["O", 0.5324, 0.6737, 0.771], ["Zr", 0.2429, 0.8965, 0.7625], ["O", 0.0411, 0.1055, 0.7251], ["Zr", 0.3788, 0.8451, 0.6981], ["O", 0.6568, 0.8551, 0.836], ["Zr", 0.0686, 0.202, 0.8673], ["O", 0.2963, 0.4947, 0.732], ["O", 0.5021, 0.5123, 0.9628], ["O", 0.8674, 0.7405, 0.8318], ["O", 0.3979, 0.7923, 0.8948], ["O", 0.4916, 0.5768, 0.9047], ["Ge", 0.7881, 0.6717, 0.7342], ["Zr", 0.4105, 0.4318, 0.7574], ["O", 0.246, 0.9688, 0.7191], ["O", 0.5395, 0.4582, 0.7933], ["O", 0.0108, 0.0091, 0.6675], ["O", 0.4198, 0.0606, 0.9142], ["O", 0.9522, 0.6902, 0.7228], ["O", 0.6994, 0.8439, 0.9053], ["O", 0.77, 0.0786, 0.7325], ["O", 0.3458, 0.683, 0.9615], ["O", 0.4958, 0.4968, 0.6664], ["O", 0.7148, 0.2893, 0.7598], ["Zr", 0.0116, 0.0898, 0.7703], ["Zr", 0.0032, 0.3478, 0.93], ["O", 0.5674, 0.8561, 0.708], ["Zr", 0.3432, 0.8579, 0.9321], ["O", 0.3314, 0.1786, 0.963], ["Zr", 0.0054, 0.8266, 0.8687], ["Zr", 0.197, 0.1019, 0.6981], ["O", 0.7407, 0.1678, 0.8372], ["O", 0.975, 0.3753, 0.7221], ["O", 0.6823, 0.3811, 0.8777], ["Zr", 0.9743, 0.6458, 0.9329], ["O", 0.8203, 0.6504, 0.9635], ["Zr", 0.6712, 0.674, 0.9324], ["Ge", 0.4728, 0.2092, 0.9372], ["O", 0.4792, 0.9942, 0.6663], ["Zr", 0.6196, 0.207, 0.8005], ["O", 0.8772, 0.1774, 0.9007], ["Zr", 0.6051, 0.8768, 0.7532], ["Ge", 0.8514, 0.2558, 0.7478], ["O", 0.623, 0.5132, 0.724], ["Zr", 0.526, 0.7341, 0.8705], ["O", 0.163, 0.8314, 0.6658], ["Ge", 0.5352, 0.3934, 0.6911], ["O", 0.1689, 0.6766, 0.7104], ["O", 0.1237, 0.7101, 0.7843], ["O", 0.9549, 0.0963, 0.829], ["O", 0.1671, 0.3378, 0.6681], ["O", 0.4438, 0.3246, 0.9121], ["O", 0.806, 0.655, 0.7745], ["O", 0.1155, 0.9787, 0.7827], ["Zr", 0.8157, 0.9869, 0.6939], ["O", 0.3889, 0.2896, 0.7176], ["O", 0.9405, 0.4743, 0.9056], ["O", 0.3373, 0.1748, 0.6639], ["O", 0.0536, 0.3871, 0.8615], ["O", 0.8313, 0.1459, 0.6669], ["O", 0.691, 0.8329, 0.9623], ["O", 0.328, 0.6664, 0.6675], ["O", 0.9889, 0.4939, 0.9632], ["Zr", 0.8705, 0.0132, 0.9264], ["O", 0.4893, 0.9888, 0.9635], ["O", 0.8599, 0.1711, 0.9608], ["O", 0.1545, 0.8092, 0.9614], ["O", 0.1354, 0.2567, 0.9129], ["O", 0.9852, 0.9919, 0.889], ["O", 0.7826, 0.8294, 0.729], ["O", 0.3976, 0.0754, 0.7865], ["O", 0.1338, 0.7681, 0.9014], ["O", 0.5741, 0.5809, 0.8489], ["Ge", 0.0206, 0.675, 0.6865], ["O", 0.0126, 0.6161, 0.8505], ["O", 0.1689, 0.9616, 0.8441], ["Zr", 0.2765, 0.1327, 0.8151], ["Zr", 0.1615, 0.4788, 0.7], ["O", 0.4079, 0.87, 0.7476], ["O", 0.3368, 0.6328, 0.8477], ["O", 0.8635, 0.6676, 0.667], ["Ge", 0.7681, 0.0274, 0.8171], ["Zr", 0.6611, 0.6726, 0.8061], ["O", 0.7982, 0.9251, 0.7852], ["O", 0.9418, 0.234, 0.7794], ["O", 0.2063, 0.5181, 0.9139]]}, "definitions": "The barrier for holes is the channel's valence edge less the insulator's, and that for electrons is the insulator's conduction edge less the channel's. By our own rule, the glass's valence edge passes over one filled level for every 20 anions, which in oxides usually puts it 0.2 to 0.7 eV under the highest, and with nitrogen can put it further. Its conduction edge passes over up to as many empty levels that are spread over fewer than ten atoms.", "run_times": ["r²SCAN and HSE06 on the channel's crystal (8 atoms): 8 s on 16 vCPUs (Intel Xeon).", "melt, quench and vibrations of the glass with PET-MAD, 6 runs (105 atoms): 1,757 to 3,074 s each on 4 vCPUs (AMD EPYC).", "r²SCAN relaxation of the glass in the DFT code, 6 runs (105 atoms): 167 to 438 s each on 16 vCPUs (AMD EPYC, Intel Xeon).", "levels of the glass in the DFT code, once with HSE06 and twice with dielectric-dependent PBE0, 6 runs (105 atoms): 314 to 462 s each on 16 vCPUs (AMD EPYC, Intel Xeon).", "melt and quench of the insulator on the channel with PET-MAD, 10 runs (270 atoms): 740 to 2,400 s each on 16 vCPUs (AMD EPYC, Intel Xeon).", "r²SCAN relaxation of the stack in the DFT code, 10 runs (366 atoms): 215 to 810 s each on 16 vCPUs (AMD EPYC, Intel Xeon)."]}